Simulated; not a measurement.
{"formula": "Sc3Co2Ge3", "space_group": "Cmcm", "property": "surface energy and work function", "of": {"face": "(0 0 1)", "terminations": ["Sc, with Co at 0.31 Å beneath it as cut", "ScGe, with Sc at 1.83 Å beneath it as cut"]}, "method": {"name": "r²SCAN on a slab", "program": "dft", "known_error": "In our r²SCAN tests on four faces of Fe and Ni, work functions were 0.25 to 1.0 eV too low, and Fe's mean surface energy matched measurement; other magnets' are untested."}, "notes": ["The slab was started in the crystal's magnetic order, and no other was tried at the face.", "The surface stress is rough: in our test on one face of a metal, it went from 0.8 to 1.9 N/m with the mesh and the thickness.", "The moments are sizes, for each element's outermost atoms, however deep those lie. Each is within a sphere whose radius is about 0.4 of its atom's shortest bond, so a change in that bond at the face changes the value by that alone.", "The cut breaks 19.9 Sc–Sc (3.29 to 3.66 Å), 14.9 Sc–Ge (2.73 to 2.83 Å), 10.0 Sc–Co (3.02 Å) and 5.0 Co–Ge (2.49 Å) bonds per nm², for the two new faces together.", "The slab's two sides differ, so its energy and stress are their means, and any pair of numbers is in the order of the terminations.", "The slab is bare and stoichiometric. A learned potential (PET-OMat) chose its cut and starting positions, from which r²SCAN relaxed it, with its middle held. A reconstruction may have been missed, and no other thickness was tried.", "The remaining notes are on the crystal's structure and ground state.", "r²SCAN puts the magnetic metals Cr, Fe and Co too low in energy beside many of their compounds, so one that has been made can seem unstable, most of all where that element is among its competing phases.", "r²SCAN can give a metal moments that are too large, or that the real one lacks, and can choose the wrong order."], "values": {"mean_surface_energy_J_per_m2": 1.49, "work_function_eV": [3.28, 3.59], "mean_tensile_surface_stress_averaged_over_directions_N_per_m": 1.4, "outer_atoms_move_out_from_slab_middle_A": [{"Sc": -0.14}, {"Sc": 0.0, "Ge": -0.04}], "moment_within_spheres_of_topmost_atoms_μB": [{"Co": 0.47}, {"Co": 0.99}], "their_moment_within_spheres_in_the_crystal_μB": [{"Co": 1.07}, {"Co": 1.07}]}, "structure": {"cell": {"a": 4.029, "b": 9.962, "c": 13.129}, "sites": [["Sc", "4c", 0, 0.1429, 0.25], ["Sc", "8f", 0, 0.4179, 0.1108], ["Co", "8f", 0, 0.2873, 0.5874], ["Ge", "4c", 0, 0.8413, 0.25], ["Ge", "8f", 0, 0.116, 0.0429]], "relaxed_in": "r²SCAN", "starting_structure": "a measured one from the Crystallography Open Database", "slab": {"atoms": 32, "thickness_A": 13.1, "surface_cell": {"a": 4.03, "b": 9.96, "gamma": 90.0}}}, "ground_state": {"method": "r²SCAN", "program": "dft", "energy_above_hull_meV_per_atom": 12, "magnetic_order": "antiferromagnetic"}, "run_times": {"this_property": ["The learned potential PET-OMat, first guess at the structure, which DFT may not use (32 atoms): 8 s on 4 vCPUs (AMD EPYC).", "The learned potential PET-OMat, screening and relaxations of candidate slabs, 3 runs (at most 96 atoms): from 77 s (1 face) to 2.2 min (7 faces) on 16 vCPUs (Intel Xeon), summing to 4.8 min.", "r²SCAN relaxation in a fixed cell, 2 runs (spin-polarised, cell with vacuum, 5 steps): 90 s (32 atoms, 36 k-points) and 2.7 min (64 atoms, 27 k-points) on 16 vCPUs (AMD EPYC).", "r²SCAN relaxation in a fixed cell (96 atoms, 12 k-points, spin-polarised, cell with vacuum, 7 steps): 17 s on one H100 GPU.", "r²SCAN single point, 5 runs (spin-polarised): from 95 s (32 atoms, 420 k-points) to 6.0 min (64 atoms, 70 k-points, cell with vacuum) on 16 vCPUs, summing to 15 min.", "r²SCAN single point (96 atoms, 30 k-points, spin-polarised, cell with vacuum): 15 s on one H100 GPU.", "Together these used 6.3 vCPU-hours and 32 s of an H100.", "These runs were for 3 cuts of its faces together."]}}